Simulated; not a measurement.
{"formula": "BaCu2Zn3", "space_group": "Cmcm", "property": "Bader charges", "method": {"name": "r²SCAN, with Bader's analysis of the density", "program": "our DFT code", "known_error": "In our tests on over 100 crystals, our DFT code's and VASP's mean charges of an element differed by 0.01 e in the median, and by about 0.3 e at most, in perchlorates, where our DFT code's match a calculation with all the electrons."}, "notes": ["A Bader charge is not an oxidation state: in a salt it's usually smaller, and in an alloy it also counts how the atoms share the space.", "Our own script averages the atoms' charges, and gives any maximum of the density on a bond between two like atoms of a non-metal or metalloid to those atoms.", "Electrons between the atoms, as in an electride, count as an atom's unless the density has a maximum there."], "values": {"mean_charges_e": {"Ba": 1.14, "Cu": -0.34, "Zn": -0.16}, "mean_basin_volumes_Å3": {"Ba": 26.5, "Cu": 16.0, "Zn": 17.5}}, "structure": {"cell": {"a": 10.556, "b": 8.101, "c": 5.191}, "sites": [["Ba", "4c", 0, 0.1586, 0.25], ["Cu", "8e", 0.2995, 0, 0], ["Zn", "4c", 0, 0.5738, 0.25], ["Zn", "8g", 0.1994, 0.7696, 0.25]], "relaxed_in": "r²SCAN", "starting_structure": "a calculated one from the Alexandria database"}, "ground_state": {"method": "r²SCAN", "program": "our DFT code", "energy_above_hull_meV_per_atom": 0, "magnetic_order": "none"}, "run_times": {"this_property": ["Our DFT code, r²SCAN single point with Bader charges (12 atoms, 384 k-points): 56 s on 4 vCPUs (AMD EPYC)."]}}